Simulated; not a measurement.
{"material": "amorphous Ti₁O₁.₄₅N₀.₃₆ on GaAs", "family": "amorphous insulators on silicon, germanium and other cubic channels", "design": {"channel": "GaAs", "host": "Ti", "guest": null, "share": 0.3, "nitrogen": 0.2}, "what": "one periodic stack of amorphous Ti₁O₁.₄₅N₀.₃₆ and GaAs(001), with two interfaces", "formula": "Ga48Ti48As40N20O78", "method": "A stack is periodic, with two abrupt interfaces on GaAs(001), and has no native oxide, interlayer, hydrogen or fixed charge. Both of the channel's faces end in Ga. The insulator has just enough extra anions to take the electrons of the faces' cut bonds. The insulator was melted and quenched between the faces by the learned potential PET-MAD, with every mass set to 25 u, under restraints that keep the channel whole, its back bonds free of anions, the anions apart and the film unpolarised. Then r²SCAN relaxed it for up to about eight steps at one k-point, with the channel's inner planes held, and lined up the two sides by the potentials at their atoms. The insulator's edges are medians over 6 cells of the glass alone, which PET-MAD quenched and r²SCAN relaxed. They are from PBE0 with 1/ε∞ of exact exchange, in one snapshot of PET-MAD's zero-point and 300 K vibrations. The channel's edges are HSE06's at r²SCAN's lattice, with the valence edge raised as spin–orbit coupling raises r²SCAN's. The code is our DFT code, but for the channel's lattice and spin–orbit shift and the glass's ε∞, which are VASP's.", "check_against_measurements": {"summary": "This method failed its check, against internal photoemission from one group on 12 channels and photoemission from seven groups on silicon. Between channels, a change in the insulator's conduction edge over the channel's valence edge was 0.68 eV off (root mean square), where 0.5 was allowed and predicting no change gives 0.70. A change of insulator was 0.69 eV off for electrons, against 0.64, and 0.87 for holes, against 0.92. Without silica, both were about twice as far off as predicting no change. Against internal photoemission, the conduction edges of insulators other than silica lay 0.5 eV too low on silicon, on average, and 0.5 eV too high on germanium. Barriers for holes were 0.7 eV too high on average, and Al₂O₃'s and HfO₂'s on silicon 0.9 to 2.3 eV too high. Nine of the alloy channels weren't compared, SiGe among them. The channel's gap, which the barrier for electrons subtracts, is unchecked, as are the density, the permittivity and the bonds.", "properties": {}}, "caveats": ["The potential feels no long-range field, and it sets where the ions near the interface end up, and so the interface's dipole. Melting eight pairs again in r²SCAN moved their mean barriers by up to 0.7 eV, and the standard errors leave that out.", "A stack has a gap if r²SCAN gives it over 0.3 eV at its one k-point. The others are averaged in, and the mean is unsound if they are the majority.", "By our own rule, a cell is partly crystallised if its cations' strongest Bragg peak is over half a perfect crystal's. Glassy ones have 0.15 to 0.4 of it, and some lie between.", "The hybrid's gaps of these glasses can miss those of real films by about 2 eV either way. Silica's is 9.9 eV against a measured 8.9 (Afanas'ev and Stesmans, 2000)."], "this_stack": {"electron_barrier_ev": 0.226, "hole_barrier_ev": 1.98, "r2scan_gap_at_one_k_point_ev": 1.253}, "mean_of_all_stacks": {"electron_barrier_ev": 0.37, "hole_barrier_ev": 1.835, "percent_with_a_gap": 100.0}, "partly_crystallised": false, "strongest_bragg_peak_of_the_cations": 0.329, "mean_atom_of_the_channel_faces": {"bonds_to_insulator_anions": 1.875, "bonds_to_insulator_cations": 0.25, "bonds_along_the_face": 0.0, "share_with_under_four_bonds": 0.125}, "largest_force_left_ev_angstrom": 0.085, "quench_ps": 13.8, "structure_from_learned_potential": {"lattice_angstrom": [[11.336, 0.0, 0.0], [0.0, 11.336, 0.0], [0.0, 0.0, 30.91]], "sites_fractional": [["Ga", 0.9822, 0.9793, 0.4663], ["Ga", 0.2627, 0.2922, 0.4652], ["Ga", 0.9863, 0.4804, 0.4486], ["Ga", 0.2861, 0.7899, 0.4637], ["Ga", 0.4768, 0.0242, 0.4639], ["Ga", 0.7772, 0.2953, 0.4524], ["Ga", 0.4751, 0.4831, 0.4681], ["Ga", 0.7643, 0.7793, 0.4477], ["As", 0.1281, 0.3702, 0.4091], ["As", 0.3685, 0.1477, 0.4148], ["As", 0.127, 0.8801, 0.4177], ["As", 0.3873, 0.6376, 0.4175], ["As", 0.6133, 0.3819, 0.4144], ["As", 0.8773, 0.1262, 0.418], ["As", 0.6166, 0.8986, 0.4138], ["As", 0.878, 0.6319, 0.4088], ["Ga", 0.9996, 0.2457, 0.3665], ["Ga", 0.2502, 0.0073, 0.3696], ["Ga", 0.0087, 0.7562, 0.3666], ["Ga", 0.2568, 0.5096, 0.3689], ["Ga", 0.5017, 0.2514, 0.3666], ["Ga", 0.7514, 0.0075, 0.3677], ["Ga", 0.5045, 0.7569, 0.368], ["Ga", 0.7471, 0.502, 0.3667], ["As", 0.125, 0.125, 0.3209], ["As", 0.375, 0.375, 0.3209], ["As", 0.125, 0.625, 0.3209], ["As", 0.375, 0.875, 0.3209], ["As", 0.625, 0.125, 0.3209], ["As", 0.875, 0.375, 0.3209], ["As", 0.625, 0.625, 0.3209], ["As", 0.875, 0.875, 0.3209], ["Ga", 0.0, 0.0, 0.2751], ["Ga", 0.25, 0.25, 0.2751], ["Ga", 0.0, 0.5, 0.2751], ["Ga", 0.25, 0.75, 0.2751], ["Ga", 0.5, 0.0, 0.2751], ["Ga", 0.75, 0.25, 0.2751], ["Ga", 0.5, 0.5, 0.2751], ["Ga", 0.75, 0.75, 0.2751], ["As", 0.125, 0.375, 0.2292], ["As", 0.375, 0.125, 0.2292], ["As", 0.125, 0.875, 0.2292], ["As", 0.375, 0.625, 0.2292], ["As", 0.625, 0.375, 0.2292], ["As", 0.875, 0.125, 0.2292], ["As", 0.625, 0.875, 0.2292], ["As", 0.875, 0.625, 0.2292], ["Ga", 0.0, 0.25, 0.1834], ["Ga", 0.25, 0.0, 0.1834], ["Ga", 0.0, 0.75, 0.1834], ["Ga", 0.25, 0.5, 0.1834], ["Ga", 0.5, 0.25, 0.1834], ["Ga", 0.75, 0.0, 0.1834], ["Ga", 0.5, 0.75, 0.1834], ["Ga", 0.75, 0.5, 0.1834], ["As", 0.125, 0.125, 0.1375], ["As", 0.375, 0.375, 0.1375], ["As", 0.125, 0.625, 0.1375], ["As", 0.375, 0.875, 0.1375], ["As", 0.625, 0.125, 0.1375], ["As", 0.875, 0.375, 0.1375], ["As", 0.625, 0.625, 0.1375], ["As", 0.875, 0.875, 0.1375], ["Ga", 0.9905, 0.0079, 0.0909], ["Ga", 0.243, 0.2563, 0.0927], ["Ga", 0.9997, 0.4986, 0.0915], ["Ga", 0.2555, 0.7444, 0.0918], ["Ga", 0.5087, 0.9896, 0.0922], ["Ga", 0.7496, 0.2516, 0.0912], ["Ga", 0.4995, 0.4995, 0.0908], ["Ga", 0.7517, 0.7526, 0.0897], ["As", 0.1165, 0.3728, 0.0431], ["As", 0.3777, 0.125, 0.0546], ["As", 0.1165, 0.8683, 0.0509], ["As", 0.3799, 0.6215, 0.0427], ["As", 0.6255, 0.3758, 0.0457], ["As", 0.8714, 0.1394, 0.0406], ["As", 0.6304, 0.8751, 0.0396], ["As", 0.8688, 0.6157, 0.0466], ["Ga", 0.9626, 0.2946, 0.9906], ["Ga", 0.247, 0.0015, 0.0169], ["Ga", 0.0149, 0.7221, 0.0058], ["Ga", 0.2341, 0.5071, 0.9998], ["Ga", 0.4985, 0.2416, 0.0065], ["Ga", 0.7197, 0.0428, 0.9957], ["Ga", 0.5274, 0.7212, 0.9944], ["Ga", 0.7421, 0.4985, 0.9945], ["O", 0.8717, 0.863, 0.4837], ["Ti", 0.2411, 0.3294, 0.6837], ["Ti", 0.5686, 0.677, 0.6365], ["O", 0.5443, 0.7188, 0.8863], ["Ti", 0.738, 0.2288, 0.6247], ["O", 0.4359, 0.7722, 0.6191], ["N", 0.3861, 0.1646, 0.8109], ["O", 0.8791, 0.1432, 0.6055], ["O", 0.9727, 0.791, 0.8676], ["O", 0.0027, 0.3488, 0.5651], ["O", 0.3857, 0.3182, 0.9744], ["O", 0.7272, 0.6129, 0.6612], ["O", 0.1923, 0.7767, 0.9141], ["O", 0.073, 0.0108, 0.8907], ["Ti", 0.8325, 0.2124, 0.8241], ["N", 0.6924, 0.7454, 0.578], ["Ti", 0.1541, 0.1169, 0.9241], ["O", 0.5679, 0.6559, 0.765], ["Ti", 0.6643, 0.8957, 0.5978], ["O", 0.473, 0.3093, 0.5709], ["O", 0.2512, 0.3268, 0.7483], ["O", 0.9178, 0.0804, 0.8261], ["Ti", 0.5446, 0.4216, 0.6918], ["O", 0.7799, 0.6064, 0.8979], ["O", 0.222, 0.7079, 0.5141], ["O", 0.1176, 0.6111, 0.5786], ["O", 0.9212, 0.2886, 0.775], ["N", 0.4922, 0.2344, 0.8961], ["Ti", 0.1104, 0.8683, 0.8701], ["O", 0.2521, 0.907, 0.5665], ["Ti", 0.9222, 0.4686, 0.5338], ["N", 0.3753, 0.9147, 0.4914], ["O", 0.1631, 0.5009, 0.6797], ["N", 0.2445, 0.0102, 0.9587], ["N", 0.894, 0.3455, 0.6465], ["O", 0.5984, 0.5104, 0.8397], ["O", 0.0003, 0.561, 0.9063], ["Ti", 0.8312, 0.7759, 0.5389], ["Ti", 0.5872, 0.3518, 0.8665], ["Ti", 0.0102, 0.2546, 0.61], ["O", 0.5568, 0.0061, 0.8805], ["Ti", 0.0434, 0.8747, 0.6898], ["O", 0.1895, 0.7565, 0.6277], ["Ti", 0.9591, 0.0089, 0.5731], ["O", 0.3127, 0.1714, 0.686], ["O", 0.3533, 0.7656, 0.706], ["Ti", 0.2382, 0.0947, 0.6388], ["O", 0.5129, 0.2593, 0.7056], ["O", 0.5309, 0.9669, 0.5687], ["N", 0.5838, 0.487, 0.5153], ["O", 0.5334, 0.127, 0.5064], ["O", 0.2656, 0.2105, 0.8952], ["Ti", 0.1433, 0.7672, 0.567], ["Ti", 0.394, 0.1142, 0.8648], ["Ti", 0.4089, 0.8686, 0.5476], ["O", 0.3282, 0.1416, 0.5895], ["N", 0.6549, 0.8345, 0.6553], ["O", 0.9345, 0.7782, 0.9594], ["O", 0.4584, 0.7184, 0.5322], ["O", 0.5812, 0.0602, 0.7195], ["O", 0.1328, 0.631, 0.9807], ["Ti", 0.3943, 0.3126, 0.7866], ["Ti", 0.321, 0.3235, 0.5976], ["O", 0.2676, 0.4486, 0.5708], ["O", 0.1765, 0.9532, 0.6689], ["O", 0.4309, 0.816, 0.96], ["Ti", 0.3661, 0.3455, 0.9189], ["Ti", 0.0316, 0.0064, 0.7914], ["O", 0.7793, 0.2046, 0.6973], ["O", 0.5647, 0.3225, 0.8028], ["O", 0.5879, 0.138, 0.9745], ["N", 0.0355, 0.0356, 0.5206], ["Ti", 0.7172, 0.7099, 0.7785], ["O", 0.7829, 0.5619, 0.7892], ["O", 0.8758, 0.3792, 0.8494], ["O", 0.2415, 0.4726, 0.9385], ["O", 0.7984, 0.9451, 0.5692], ["N", 0.3174, 0.4439, 0.4846], ["O", 0.7606, 0.0559, 0.938], ["O", 0.2128, 0.6001, 0.8615], ["Ti", 0.9133, 0.3232, 0.7086], ["Ti", 0.871, 0.7431, 0.9092], ["Ti", 0.933, 0.4727, 0.7913], ["O", 0.3214, 0.9591, 0.877], ["Ti", 0.612, 0.4087, 0.5676], ["O", 0.9974, 0.8357, 0.5669], ["O", 0.0724, 0.5035, 0.5015], ["Ti", 0.149, 0.6004, 0.9173], ["O", 0.6883, 0.4159, 0.9076], ["O", 0.7022, 0.7201, 0.4982], ["O", 0.4725, 0.4608, 0.9032], ["Ti", 0.6374, 0.1239, 0.9114], ["N", 0.959, 0.4733, 0.7307], ["O", 0.0959, 0.3903, 0.8109], ["O", 0.7114, 0.2179, 0.8688], ["N", 0.0972, 0.0859, 0.5976], ["N", 0.6835, 0.2435, 0.5677], ["Ti", 0.597, 0.6458, 0.5371], ["O", 0.8993, 0.637, 0.5339], ["O", 0.7259, 0.1653, 0.7853], ["O", 0.0629, 0.2594, 0.7082], ["N", 0.0667, 0.7094, 0.6981], ["O", 0.6593, 0.3813, 0.6394], ["Ti", 0.104, 0.2734, 0.7685], ["O", 0.3733, 0.3783, 0.652], ["Ti", 0.623, 0.8502, 0.8718], ["O", 0.125, 0.8916, 0.8127], ["O", 0.6932, 0.819, 0.8201], ["O", 0.9962, 0.956, 0.7379], ["Ti", 0.4256, 0.622, 0.7323], ["O", 0.5948, 0.1305, 0.632], ["Ti", 0.5441, 0.155, 0.5631], ["O", 0.79, 0.7726, 0.733], ["Ti", 0.1003, 0.6136, 0.6418], ["O", 0.9139, 0.8676, 0.6556], ["Ti", 0.6587, 0.2041, 0.7347], ["O", 0.6783, 0.3975, 0.7305], ["O", 0.2575, 0.5866, 0.761], ["Ti", 0.8569, 0.4566, 0.9039], ["N", 0.4619, 0.46, 0.7475], ["O", 0.9432, 0.5892, 0.6339], ["Ti", 0.3225, 0.8356, 0.6568], ["Ti", 0.2207, 0.5331, 0.5223], ["O", 0.0444, 0.5937, 0.7927], ["O", 0.7442, 0.8415, 0.9075], ["Ti", 0.2101, 0.5149, 0.814], ["O", 0.1314, 0.1298, 0.7874], ["N", 0.1755, 0.2751, 0.6319], ["Ti", 0.4847, 0.1065, 0.6782], ["N", 0.6218, 0.6015, 0.9677], ["N", 0.8667, 0.4014, 0.4839], ["Ti", 0.3159, 0.8822, 0.9289], ["Ti", 0.6029, 0.5747, 0.9081], ["Ti", 0.8138, 0.4901, 0.632], ["O", 0.2245, 0.2005, 0.5123], ["O", 0.7864, 0.4687, 0.5741], ["Ti", 0.0968, 0.5844, 0.7328], ["N", 0.8639, 0.4072, 0.9631], ["O", 0.3887, 0.9893, 0.6522], ["O", 0.331, 0.4093, 0.8274], ["N", 0.4941, 0.5846, 0.6796], ["Ti", 0.1884, 0.0727, 0.5442], ["Ti", 0.7903, 0.7658, 0.674], ["O", 0.5653, 0.5593, 0.5932], ["O", 0.0566, 0.2094, 0.953], ["Ti", 0.6062, 0.4777, 0.7816]]}, "structure_after_r2scan": {"lattice_angstrom": [[11.336, 0.0, 0.0], [0.0, 11.336, 0.0], [0.0, 0.0, 30.91]], "sites_fractional": [["Ga", 0.9811, 0.9699, 0.4657], ["Ga", 0.2638, 0.2816, 0.4642], ["Ga", 0.9854, 0.4731, 0.448], ["Ga", 0.2861, 0.7783, 0.4612], ["Ga", 0.4826, 0.0132, 0.4616], ["Ga", 0.7759, 0.286, 0.452], ["Ga", 0.4769, 0.4724, 0.4662], ["Ga", 0.7639, 0.7706, 0.4467], ["As", 0.128, 0.3645, 0.4088], ["As", 0.37, 0.1399, 0.4144], ["As", 0.1276, 0.8745, 0.4171], ["As", 0.3887, 0.6299, 0.4164], ["As", 0.6147, 0.3752, 0.4132], ["As", 0.8774, 0.1196, 0.4176], ["As", 0.6186, 0.8922, 0.4128], ["As", 0.8793, 0.626, 0.4087], ["Ga", 0.9975, 0.243, 0.3662], ["Ga", 0.2489, 0.0042, 0.3692], ["Ga", 0.0072, 0.7537, 0.3663], ["Ga", 0.2552, 0.5064, 0.3688], ["Ga", 0.4993, 0.2476, 0.3659], ["Ga", 0.7509, 0.0049, 0.3671], ["Ga", 0.5029, 0.7539, 0.3674], ["Ga", 0.7465, 0.4998, 0.3665], ["As", 0.125, 0.125, 0.3209], ["As", 0.375, 0.375, 0.3209], ["As", 0.125, 0.625, 0.3209], ["As", 0.375, 0.875, 0.3209], ["As", 0.625, 0.125, 0.3209], ["As", 0.875, 0.375, 0.3209], ["As", 0.625, 0.625, 0.3209], ["As", 0.875, 0.875, 0.3209], ["Ga", 0.0, 0.0, 0.2751], ["Ga", 0.25, 0.25, 0.2751], ["Ga", 0.0, 0.5, 0.2751], ["Ga", 0.25, 0.75, 0.2751], ["Ga", 0.5, 0.0, 0.2751], ["Ga", 0.75, 0.25, 0.2751], ["Ga", 0.5, 0.5, 0.2751], ["Ga", 0.75, 0.75, 0.2751], ["As", 0.125, 0.375, 0.2292], ["As", 0.375, 0.125, 0.2292], ["As", 0.125, 0.875, 0.2292], ["As", 0.375, 0.625, 0.2292], ["As", 0.625, 0.375, 0.2292], ["As", 0.875, 0.125, 0.2292], ["As", 0.625, 0.875, 0.2292], ["As", 0.875, 0.625, 0.2292], ["Ga", 0.0, 0.25, 0.1834], ["Ga", 0.25, 0.0, 0.1834], ["Ga", 0.0, 0.75, 0.1834], ["Ga", 0.25, 0.5, 0.1834], ["Ga", 0.5, 0.25, 0.1834], ["Ga", 0.75, 0.0, 0.1834], ["Ga", 0.5, 0.75, 0.1834], ["Ga", 0.75, 0.5, 0.1834], ["As", 0.125, 0.125, 0.1375], ["As", 0.375, 0.375, 0.1375], ["As", 0.125, 0.625, 0.1375], ["As", 0.375, 0.875, 0.1375], ["As", 0.625, 0.125, 0.1375], ["As", 0.875, 0.375, 0.1375], ["As", 0.625, 0.625, 0.1375], ["As", 0.875, 0.875, 0.1375], ["Ga", 0.9922, 0.0062, 0.0908], ["Ga", 0.244, 0.2548, 0.0925], ["Ga", 0.0004, 0.4979, 0.0914], ["Ga", 0.2568, 0.7428, 0.0916], ["Ga", 0.5094, 0.9886, 0.0921], ["Ga", 0.7508, 0.2502, 0.091], ["Ga", 0.5003, 0.4985, 0.0906], ["Ga", 0.7521, 0.7518, 0.0897], ["As", 0.1174, 0.3711, 0.0428], ["As", 0.3792, 0.1244, 0.0539], ["As", 0.117, 0.8656, 0.0503], ["As", 0.3802, 0.6192, 0.0418], ["As", 0.6272, 0.3745, 0.0454], ["As", 0.8726, 0.1365, 0.0405], ["As", 0.6307, 0.8731, 0.0392], ["As", 0.8696, 0.6151, 0.046], ["Ga", 0.965, 0.2903, 0.991], ["Ga", 0.2493, 0.9982, 0.0168], ["Ga", 0.017, 0.7199, 0.0046], ["Ga", 0.2354, 0.5035, 0.9987], ["Ga", 0.5013, 0.2392, 0.0058], ["Ga", 0.721, 0.0396, 0.9958], ["Ga", 0.5298, 0.7171, 0.9941], ["Ga", 0.7453, 0.4955, 0.9941], ["O", 0.872, 0.8523, 0.4826], ["Ti", 0.2492, 0.3109, 0.682], ["Ti", 0.573, 0.6636, 0.6347], ["O", 0.5421, 0.7096, 0.8853], ["Ti", 0.7426, 0.2128, 0.6242], ["O", 0.4395, 0.7534, 0.6171], ["N", 0.3877, 0.1519, 0.8104], ["O", 0.881, 0.127, 0.6045], ["O", 0.9667, 0.7899, 0.8653], ["O", 0.0018, 0.3293, 0.5642], ["O", 0.3894, 0.3167, 0.9733], ["O", 0.7409, 0.6065, 0.6574], ["O", 0.1921, 0.7699, 0.9124], ["O", 0.0748, 0.0089, 0.8891], ["Ti", 0.8326, 0.2006, 0.8232], ["N", 0.6934, 0.7322, 0.576], ["Ti", 0.1562, 0.1113, 0.9242], ["O", 0.5682, 0.6397, 0.7636], ["Ti", 0.6663, 0.8823, 0.5957], ["O", 0.4764, 0.2916, 0.5694], ["O", 0.2525, 0.3099, 0.7466], ["O", 0.917, 0.0672, 0.8239], ["Ti", 0.5523, 0.4023, 0.6906], ["O", 0.7795, 0.5974, 0.8956], ["O", 0.2211, 0.6951, 0.5107], ["O", 0.1306, 0.5957, 0.5759], ["O", 0.9178, 0.2766, 0.7742], ["N", 0.4937, 0.2274, 0.8955], ["Ti", 0.1063, 0.8628, 0.8707], ["O", 0.2549, 0.8929, 0.5621], ["Ti", 0.9235, 0.4536, 0.5334], ["N", 0.3818, 0.9004, 0.4879], ["O", 0.1694, 0.4851, 0.6783], ["N", 0.2453, 0.0033, 0.9583], ["N", 0.8928, 0.3271, 0.6458], ["O", 0.6046, 0.5008, 0.838], ["O", 0.997, 0.5607, 0.9052], ["Ti", 0.8333, 0.7614, 0.5372], ["Ti", 0.5894, 0.3448, 0.8667], ["Ti", 0.0109, 0.2385, 0.6097], ["O", 0.5608, 0.9983, 0.8807], ["Ti", 0.0461, 0.8572, 0.6889], ["O", 0.1946, 0.7421, 0.625], ["Ti", 0.9626, 0.9937, 0.5723], ["O", 0.3192, 0.1531, 0.6844], ["O", 0.3546, 0.7436, 0.7033], ["Ti", 0.2405, 0.0761, 0.6382], ["O", 0.5221, 0.2382, 0.7009], ["O", 0.5342, 0.9504, 0.5653], ["N", 0.5848, 0.4707, 0.514], ["O", 0.5406, 0.1133, 0.5043], ["O", 0.2686, 0.2028, 0.8948], ["Ti", 0.1476, 0.7539, 0.5645], ["Ti", 0.3967, 0.1058, 0.8652], ["Ti", 0.4132, 0.8542, 0.5436], ["O", 0.328, 0.1224, 0.5879], ["N", 0.6533, 0.8231, 0.6538], ["O", 0.9402, 0.7737, 0.9568], ["O", 0.4589, 0.7016, 0.5295], ["O", 0.5834, 0.0377, 0.7174], ["O", 0.1338, 0.6269, 0.9796], ["Ti", 0.3938, 0.2998, 0.7871], ["Ti", 0.3222, 0.3029, 0.5952], ["O", 0.2657, 0.423, 0.5677], ["O", 0.178, 0.9361, 0.6675], ["O", 0.4334, 0.8119, 0.9592], ["Ti", 0.3681, 0.3389, 0.9178], ["Ti", 0.0338, 0.9933, 0.7907], ["O", 0.7807, 0.1832, 0.6954], ["O", 0.5637, 0.3126, 0.8033], ["O", 0.5925, 0.1365, 0.974], ["N", 0.0362, 0.0236, 0.5199], ["Ti", 0.7159, 0.6965, 0.7788], ["O", 0.783, 0.5472, 0.7865], ["O", 0.8776, 0.3705, 0.8483], ["O", 0.2408, 0.4674, 0.9373], ["O", 0.802, 0.9288, 0.5679], ["N", 0.3194, 0.4338, 0.4827], ["O", 0.7629, 0.0468, 0.9379], ["O", 0.2097, 0.5901, 0.8603], ["Ti", 0.9133, 0.3058, 0.7077], ["Ti", 0.8733, 0.7328, 0.908], ["Ti", 0.9345, 0.459, 0.7906], ["O", 0.3272, 0.952, 0.8774], ["Ti", 0.6127, 0.3944, 0.5666], ["O", 0.0004, 0.8197, 0.5653], ["O", 0.0748, 0.4877, 0.5005], ["Ti", 0.148, 0.5949, 0.9166], ["O", 0.69, 0.4083, 0.9079], ["O", 0.704, 0.7054, 0.4966], ["O", 0.4751, 0.4538, 0.9013], ["Ti", 0.6413, 0.1159, 0.9114], ["N", 0.9655, 0.455, 0.7295], ["O", 0.0959, 0.3772, 0.8096], ["O", 0.7138, 0.2092, 0.8684], ["N", 0.0995, 0.0687, 0.5971], ["N", 0.6893, 0.2294, 0.5664], ["Ti", 0.5984, 0.6308, 0.5353], ["O", 0.9023, 0.6218, 0.5329], ["O", 0.724, 0.1528, 0.7848], ["O", 0.0588, 0.2376, 0.7075], ["N", 0.0692, 0.6908, 0.6947], ["O", 0.6626, 0.367, 0.6382], ["Ti", 0.1041, 0.2606, 0.7666], ["O", 0.3758, 0.3615, 0.6498], ["Ti", 0.6229, 0.8403, 0.8719], ["O", 0.1302, 0.8838, 0.8135], ["O", 0.6938, 0.8059, 0.8202], ["O", 0.0007, 0.9346, 0.7377], ["Ti", 0.431, 0.6028, 0.7301], ["O", 0.6002, 0.1084, 0.6288], ["Ti", 0.5512, 0.1401, 0.5613], ["O", 0.786, 0.7632, 0.7337], ["Ti", 0.1086, 0.5957, 0.6398], ["O", 0.9151, 0.8536, 0.6551], ["Ti", 0.6611, 0.1805, 0.7326], ["O", 0.6824, 0.3804, 0.7294], ["O", 0.2589, 0.5698, 0.7596], ["Ti", 0.8569, 0.4491, 0.9033], ["N", 0.4644, 0.4411, 0.745], ["O", 0.9566, 0.5583, 0.6287], ["Ti", 0.3261, 0.8162, 0.6546], ["Ti", 0.2214, 0.5199, 0.5208], ["O", 0.045, 0.5803, 0.7906], ["O", 0.7432, 0.8291, 0.9074], ["Ti", 0.2089, 0.5029, 0.8132], ["O", 0.1326, 0.1167, 0.7852], ["N", 0.1775, 0.2565, 0.6316], ["Ti", 0.4894, 0.0858, 0.6755], ["N", 0.6249, 0.5979, 0.9668], ["N", 0.8675, 0.3916, 0.4826], ["Ti", 0.3165, 0.8752, 0.9286], ["Ti", 0.6058, 0.5688, 0.9076], ["Ti", 0.8178, 0.4758, 0.6301], ["O", 0.2292, 0.1848, 0.5108], ["O", 0.7873, 0.4531, 0.5726], ["Ti", 0.1009, 0.5673, 0.731], ["N", 0.8672, 0.4029, 0.9625], ["O", 0.3909, 0.9704, 0.6499], ["O", 0.3293, 0.3967, 0.8271], ["N", 0.5076, 0.5667, 0.6783], ["Ti", 0.1913, 0.059, 0.5432], ["Ti", 0.7889, 0.7592, 0.6745], ["O", 0.5703, 0.5449, 0.5913], ["O", 0.0611, 0.203, 0.9541], ["Ti", 0.6103, 0.4618, 0.7806]]}, "definitions": "The barrier for holes is the channel's valence edge less the insulator's, and that for electrons is the insulator's conduction edge less the channel's. By our own rule, the glass's valence edge passes over one filled level for every 20 anions, which in oxides usually puts it 0.2 to 0.7 eV under the highest, and with nitrogen can put it further. Its conduction edge passes over up to as many empty levels that are spread over fewer than ten atoms.", "run_times": ["r²SCAN and HSE06 on the channel's crystal in our DFT code (8 atoms): 46 s on 16 vCPUs (Intel Xeon).", "melt, quench and vibrations of the glass with PET-MAD, 6 runs (107 atoms): 2,569 to 3,257 s each on 4 vCPUs (AMD EPYC).", "r²SCAN relaxation of the glass in our DFT code, 6 runs (107 atoms): 249 to 757 s each on 16 vCPUs (AMD EPYC).", "levels of the glass in our DFT code, once with HSE06 and twice with dielectric-dependent PBE0, 6 runs (107 atoms): 299 to 1,063 s each on 16 vCPUs (AMD EPYC, Intel Xeon).", "melt and quench of the insulator on the channel with PET-MAD, 10 runs (234 atoms): 559 to 3,916 s each on 16 vCPUs (AMD EPYC, Intel Xeon).", "r²SCAN relaxation of the stack in our DFT code, 10 runs (234 atoms): 244 to 543 s each on 16 vCPUs (AMD EPYC)."]}